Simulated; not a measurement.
{"formula": "ScZrIr", "space_group": "Pnma", "property": "Mössbauer parameters", "of": {"nucleus": "193Ir"}, "method": {"name": "r²SCAN", "program": "dft", "known_error": "These runs use's own PAW data, which differ from the ground state's."}, "notes": ["Spin–orbit coupling is left out, which can move the gradients at and beside Ir. In our tests it moved some heavy elements' by next to nothing, and Bi's in Bi₂Se₃ by over half."], "structure": {"cell": {"a": 6.681, "b": 4.521, "c": 8.082}, "sites": [["Sc", "4c", 0.0096, 0.25, 0.1753], ["Zr", "4c", 0.149, 0.25, 0.5821], ["Ir", "4c", 0.2526, 0.25, 0.9142]], "relaxed_in": "r²SCAN", "starting_structure": "a guess, made by putting other elements into another crystal's structure, and relaxing or resizing it with learned potentials"}, "values": {"sites": {"Ir": {"isomer_shift_mm_per_s": 2.56, "quadrupole_splitting_mm_per_s": 3.17, "Vzz_1e21_V_per_m2": 20.4, "asymmetry": 0.21, "Vzz_axis": "at 18° to its shortest bond (to Zr)"}}}, "ground_state": {"method": "r²SCAN", "program": "dft", "energy_above_hull_meV_per_atom": 0, "magnetic_order": "none"}, "notes_on_the_results": {"notes": ["The parameters are for atoms at rest. Velocities are for the γ ray of 73 keV. The splitting has the sign of eQVzz, for the ground level's tabulated quadrupole moment Q of +751 mb (Stone, IAEA, INDC(NDS)-0833, 2021).", "By Löwdin's projections in the DFT code, Ir's d orbitals hold 8.06 electrons, and dxy + dx²−y² − (dxz + dyz)/2 − dz² is −0.01, with z along the axis of Vzz. These counts move charge from anions to cations, so they compare only between sites with like neighbours, and to about 0.03 electron. A positive imbalance makes Vzz more positive, but uneven p orbitals, which aren't counted, often outweigh it.", "The isomer shift is against Ir metal, from the density at the nucleus by a straight line that is fitted to the measured shifts of 7 sites. So few sites make the known error itself unsure, and five of them are complex ions, which we calculated in salts of our own choice."]}, "run_times": {"this_property": ["r²SCAN single point with electric field gradients (12 atoms, 784 k-points): 2.7 min on 4 vCPUs (Intel Xeon).", "r²SCAN single point with electric field gradients on a coarser k-mesh as a check (12 atoms, 360 k-points): 36 s on 4 vCPUs (Intel Xeon).", "r²SCAN single point (12 atoms, 360 k-points): 44 s on 4 vCPUs (AMD EPYC).", "Together these used 16 vCPU-minutes."]}}